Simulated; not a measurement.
{"material": "amorphous SiO₂/largely crystalline HfO₂ with an oxide layer of Ga", "family": "dipole layers between amorphous silica and largely crystalline hafnia", "design": {"dopant": "Ga", "codopant": null, "share": 50}, "added_cations_1e14_per_cm2": {"Ga": 7.26}, "method": "Learned potentials made this structure. NEP89 quenched the two films, and PET-MAD relaxed them, and then, with every mass set to 25 u, melted the middle of the stack at 5000 K, held it at 3200 K for 4.5 ps, cooled it to 1400 K in 9 ps and then to 100 K, and relaxed it. r²SCAN at 500 eV (PAW, Γ point, dipole correction) then relaxed it for up to 12 steps, towards 0.12 eV/Å. Atoms tagged 0 stayed where the potentials put them, and those tagged 2 moved as one body. The undoped stacks' and crystalline oxides' values were calculated beforehand in the DFT code, with the same PAW files. A threshold shift is the vacuum step of a blank, which is the same stack with a layer of HfO₂, less this stack's.", "check_against_measurements": "This method missed its check: for six elements, differences between mean shifts were 0.32 V off, where 0.25 was allowed and predicting no change gives 0.44. That supports a large change's direction, and not its size. The other quantities are unchecked. No measured shift was compared for Ga.", "limits": "There is no silicon channel, gate metal or fixed charge, and the layer was put at the interface by hand. The potentials have no explicit long-range electrostatics. PET-MAD's energies favour large dipoles more than r²SCAN's do, so it probably exaggerates differences between layers. The slab's free faces can set its gap. The melt's height is fixed by an assumed volume for each oxide, which the added thickness mostly repeats.", "note": "This is one small glass. Its step scatters from glass to glass by 0.6 to 1.2 V, depending on the layer, so only the mean of many is a prediction. A state's shares are as the DFT code divides it among the atoms, and another division would give other shares.", "zero_of_the_shifts": "The blank only adds HfO₂ to HfO₂, which should shift nothing, yet its vacuum step lies 0.26 ± 0.05 V from that of the stack with no layer, for an unknown cause. So the zero of these shifts is unsure by about that much, and those from the blank were mostly more negative than the measured ones.", "threshold_shift_of_all_cells_V": {"mean": 0.137, "standard_error": 0.067, "cells": 128, "mean_from_the_stack_with_no_layer": 0.402}, "r2SCAN": {"vacuum_step_hafnia_less_silica_eV": -1.646, "slab_gap_eV": 3.855, "highest_filled_state_shares": {"O": 0.94, "Si": 0.0, "Hf": 0.03, "Ga": 0.03}, "lowest_empty_state_shares": {"O": 0.56, "Si": 0.01, "Hf": 0.14, "Ga": 0.28}, "threshold_shift_V": 0.054, "largest_force_left_eV_per_angstrom": 0.092, "dopants": {"Ga": {"effective_coordination_number": 3.86, "oxygen_bond_angstrom": 1.853, "share_of_its_oxygens_on_Si": 0.2, "share_of_its_oxygens_on_Hf": 0.76}}, "Si_O_Si_bridges": 45, "oxygens_on_one_Si": 6, "O_O_bonds": 0}, "structure_from_the_learned_potentials": {"cell_angstrom": [10.5, 10.5, 29.0], "elements": "O O O Si O O Si O O Si Si Si O O Si Si O Si O Si O Si Si Si O O Si O Si O O O Si Si O O Si O O Si O O Si O O O O O O O O O O Si O Si Si O O Si O O O O O O O O Si O O O O O O O Hf Hf Hf Hf Hf Hf O Hf O Hf O O O O Hf O Hf O O O Hf O O Hf O O O O O O Hf Hf O O O O Hf Hf O O O O O O O O O O Hf O O O O O Hf Hf Hf Hf O Hf O Hf O O O O O Hf Ga Ga O Ga Ga O O O Ga O O O O O O Ga O O Ga Ga", "tags": "10010000100000111011110111110010001010000100001011110011000110000111010121122221211111121222112222112211111121212121211121222121221122221212122111111111111111111111", "positions_angstrom": [[4.104, 10.175, 12.021], [1.394, 6.51, 7.631], [8.62, 4.161, 5.374], [0.456, 6.654, 11.255], [8.257, 10.079, 8.914], [5.277, 7.773, 5.846], [3.845, 8.242, 6.414], [9.301, 0.424, 6.812], [4.817, 8.355, 10.306], [4.896, 7.31, 9.124], [1.675, 0.043, 8.999], [8.517, 4.153, 8.502], [9.757, 8.275, 7.545], [2.667, 0.768, 7.962], [8.003, 10.273, 10.498], [7.097, 2.413, 11.253], [5.705, 2.278, 12.122], [6.628, 7.547, 6.7], [4.311, 5.973, 9.861], [2.631, 0.325, 12.08], [4.044, 2.147, 10.09], [5.308, 9.338, 11.444], [4.367, 3.67, 6.417], [4.788, 7.534, 13.556], [8.759, 9.115, 11.329], [9.893, 5.537, 11.792], [8.357, 5.111, 11.4], [0.368, 7.954, 12.258], [2.022, 5.938, 6.249], [6.277, 7.185, 8.266], [6.411, 10.213, 10.729], [3.202, 4.806, 6.282], [3.911, 0.792, 6.952], [8.727, 9.536, 7.463], [6.542, 2.635, 9.721], [3.847, 7.892, 8.018], [9.588, 8.904, 12.723], [3.892, 2.138, 5.994], [4.679, 3.568, 8.006], [0.535, 7.675, 8.352], [0.061, 2.708, 6.543], [7.97, 3.615, 11.887], [7.195, 4.681, 6.044], [7.486, 8.92, 6.632], [1.434, 8.998, 8.596], [0.747, 5.16, 5.532], [8.821, 7.91, 13.817], [3.81, 9.864, 6.171], [0.033, 7.103, 9.77], [8.236, 1.238, 11.171], [5.825, 8.516, 12.742], [2.959, 1.894, 12.388], [7.202, 4.192, 7.582], [10.064, 4.243, 6.193], [7.29, 6.149, 11.996], [3.533, 5.706, 11.276], [5.148, 2.332, 8.934], [7.341, 6.294, 5.983], [0.371, 0.977, 8.798], [4.171, 2.641, 11.636], [1.984, 0.094, 10.597], [2.702, 7.331, 5.659], [9.688, 4.899, 7.645], [8.979, 2.593, 8.618], [5.714, 4.137, 5.566], [1.94, 6.006, 11.187], [3.885, 4.214, 11.729], [8.272, 5.039, 9.796], [9.943, 1.676, 7.667], [4.034, 6.62, 12.51], [5.21, 1.019, 7.948], [3.749, 8.297, 14.539], [10.028, 0.765, 23.626], [1.344, 9.553, 18.079], [10.076, 9.562, 19.995], [1.279, 3.158, 21.61], [3.032, 4.576, 22.091], [1.279, 1.913, 23.198], [8.285, 7.158, 23.201], [10.116, 5.607, 18.109], [6.531, 4.577, 22.091], [8.3, 2.995, 19.334], [3.264, 7.098, 19.671], [8.228, 8.121, 19.53], [7.3, 1.577, 18.461], [3.048, 0.35, 18.194], [1.381, 1.589, 17.679], [8.29, 8.407, 21.619], [1.365, 4.132, 17.899], [1.281, 5.686, 21.811], [10.032, 9.822, 22.104], [1.282, 8.408, 21.618], [1.205, 2.864, 19.492], [1.424, 6.682, 18.094], [10.035, 8.454, 23.581], [3.03, 8.456, 23.574], [8.28, 1.911, 23.196], [3.029, 3.208, 23.566], [1.844, 10.219, 13.315], [4.905, 8.943, 16.231], [10.03, 3.207, 23.571], [4.78, 0.438, 21.807], [10.029, 7.087, 19.611], [6.287, 4.387, 16.451], [6.595, 9.458, 20.048], [3.142, 10.065, 16.179], [4.908, 8.372, 19.528], [6.371, 5.786, 18.103], [4.782, 5.69, 21.803], [6.438, 6.933, 19.772], [6.528, 3.207, 23.562], [2.89, 4.307, 20.0], [3.028, 9.824, 22.1], [9.515, 1.396, 14.677], [3.035, 6.013, 23.619], [10.063, 4.289, 19.881], [8.282, 0.434, 21.812], [9.972, 1.74, 19.448], [2.973, 1.789, 19.747], [4.389, 4.765, 18.085], [3.03, 0.768, 23.622], [4.477, 2.101, 17.741], [1.278, 0.436, 21.813], [4.778, 3.164, 21.608], [6.53, 9.825, 22.1], [9.674, 10.345, 13.414], [6.532, 6.014, 23.619], [8.044, 2.638, 14.777], [8.286, 3.158, 21.61], [8.283, 5.687, 21.807], [10.176, 0.127, 18.23], [4.526, 3.142, 19.477], [4.779, 1.914, 23.192], [4.783, 7.16, 23.198], [10.031, 6.012, 23.624], [10.032, 4.573, 22.096], [6.486, 4.111, 19.671], [1.282, 7.159, 23.202], [8.2, 6.569, 17.928], [6.533, 8.456, 23.571], [3.06, 9.611, 19.94], [4.781, 8.412, 21.615], [6.528, 0.767, 23.62], [1.357, 8.137, 19.538], [8.042, 4.122, 15.788], [4.662, 3.53, 16.514], [0.629, 8.335, 15.304], [1.621, 3.058, 16.325], [9.989, 6.935, 15.073], [5.827, 6.933, 14.643], [4.798, 9.816, 18.071], [8.416, 5.645, 14.818], [7.403, 6.672, 13.716], [6.411, 10.093, 15.881], [9.196, 0.71, 16.498], [0.512, 2.507, 15.05], [8.453, 9.427, 18.02], [3.186, 3.552, 15.571], [5.228, 7.368, 17.516], [2.811, 5.626, 18.604], [10.478, 5.633, 16.185], [8.712, 3.975, 17.608], [7.419, 0.272, 17.196], [2.08, 9.251, 14.824]]}, "structure_after_r2SCAN": {"cell_angstrom": [10.5, 10.5, 29.0], "elements": "O O O Si O O Si O O Si Si Si O O Si Si O Si O Si O Si Si Si O O Si O Si O O O Si Si O O Si O O Si O O Si O O O O O O O O O O Si O Si Si O O Si O O O O O O O O Si O O O O O O O Hf Hf Hf Hf Hf Hf O Hf O Hf O O O O Hf O Hf O O O Hf O O Hf O O O O O O Hf Hf O O O O Hf Hf O O O O O O O O O O Hf O O O O O Hf Hf Hf Hf O Hf O Hf O O O O O Hf Ga Ga O Ga Ga O O O Ga O O O O O O Ga O O Ga Ga", "tags": "10010000100000111011110111110010001010000100001011110011000110000111010121122221211111121222112222112211111121212121211121222121221122221212122111111111111111111111", "positions_angstrom": [[4.138, 10.174, 12.02], [1.394, 6.51, 7.631], [8.62, 4.161, 5.374], [0.516, 6.631, 11.226], [8.257, 10.079, 8.914], [5.277, 7.773, 5.846], [3.845, 8.242, 6.414], [9.301, 0.424, 6.812], [4.756, 8.342, 10.312], [4.896, 7.31, 9.124], [1.675, 0.043, 8.999], [8.517, 4.153, 8.502], [9.757, 8.275, 7.545], [2.667, 0.768, 7.962], [7.992, 10.244, 10.496], [7.109, 2.402, 11.25], [5.72, 2.285, 12.133], [6.628, 7.547, 6.7], [4.359, 5.943, 9.831], [2.655, 0.296, 12.092], [4.061, 2.089, 10.093], [5.316, 9.331, 11.411], [4.367, 3.67, 6.417], [4.966, 7.463, 13.484], [8.716, 9.068, 11.339], [9.986, 5.484, 11.776], [8.438, 5.073, 11.405], [0.423, 7.951, 12.183], [2.022, 5.938, 6.249], [6.277, 7.185, 8.266], [6.39, 10.198, 10.65], [3.202, 4.806, 6.282], [3.911, 0.792, 6.952], [8.727, 9.536, 7.463], [6.539, 2.655, 9.728], [3.847, 7.892, 8.018], [9.644, 8.866, 12.677], [3.892, 2.138, 5.994], [4.679, 3.568, 8.006], [0.535, 7.675, 8.352], [0.061, 2.708, 6.543], [8.019, 3.584, 11.874], [7.195, 4.681, 6.044], [7.486, 8.92, 6.632], [1.434, 8.998, 8.596], [0.747, 5.16, 5.532], [8.992, 7.887, 13.854], [3.81, 9.864, 6.171], [0.046, 7.058, 9.752], [8.22, 1.205, 11.168], [5.913, 8.507, 12.67], [2.968, 1.866, 12.396], [7.202, 4.192, 7.582], [10.064, 4.243, 6.193], [7.417, 6.115, 12.069], [3.597, 5.672, 11.247], [5.148, 2.332, 8.934], [7.341, 6.294, 5.983], [0.371, 0.977, 8.798], [4.179, 2.598, 11.631], [1.981, 0.076, 10.612], [2.702, 7.331, 5.659], [9.688, 4.899, 7.645], [8.979, 2.593, 8.618], [5.714, 4.137, 5.566], [2.027, 6.056, 11.19], [3.856, 4.161, 11.671], [8.293, 5.035, 9.805], [9.943, 1.676, 7.667], [4.226, 6.497, 12.487], [5.21, 1.019, 7.948], [3.925, 8.15, 14.506], [10.434, 0.437, 23.592], [1.74, 9.282, 18.058], [10.459, 9.266, 19.949], [1.684, 2.831, 21.576], [3.437, 4.248, 22.058], [1.684, 1.585, 23.164], [8.69, 6.83, 23.167], [10.535, 5.345, 18.077], [6.936, 4.249, 22.057], [8.724, 2.702, 19.303], [3.672, 6.801, 19.638], [8.642, 7.833, 19.489], [7.759, 1.275, 18.423], [3.448, 0.07, 18.169], [1.786, 1.321, 17.637], [8.696, 8.079, 21.585], [1.781, 3.869, 17.848], [1.686, 5.358, 21.777], [10.437, 9.494, 22.07], [1.688, 8.08, 21.584], [1.618, 2.586, 19.45], [1.85, 6.407, 18.051], [10.44, 8.126, 23.547], [3.436, 8.128, 23.54], [8.686, 1.583, 23.162], [3.434, 2.88, 23.533], [1.948, 10.176, 13.381], [5.251, 8.657, 16.165], [10.435, 2.879, 23.538], [5.185, 0.11, 21.774], [10.453, 6.796, 19.583], [6.708, 4.159, 16.432], [7.001, 9.166, 19.996], [3.505, 9.883, 16.159], [5.31, 8.076, 19.486], [6.773, 5.519, 18.098], [5.188, 5.362, 21.769], [6.83, 6.637, 19.765], [6.933, 2.879, 23.528], [3.294, 4.015, 19.964], [3.434, 9.496, 22.066], [9.897, 1.261, 14.666], [3.441, 5.685, 23.586], [10.484, 3.992, 19.849], [8.688, 0.106, 21.778], [10.398, 1.451, 19.42], [3.385, 1.51, 19.704], [4.807, 4.478, 18.066], [3.435, 0.44, 23.589], [4.937, 1.82, 17.715], [1.683, 0.108, 21.779], [5.183, 2.836, 21.574], [6.935, 9.497, 22.066], [9.807, 10.315, 13.308], [6.937, 5.686, 23.585], [8.486, 2.556, 14.735], [8.691, 2.83, 21.576], [8.688, 5.359, 21.774], [10.566, -0.146, 18.187], [4.948, 2.851, 19.444], [5.184, 1.586, 23.158], [5.189, 6.832, 23.164], [10.436, 5.684, 23.59], [10.437, 4.246, 22.062], [6.901, 3.805, 19.656], [1.687, 6.831, 23.168], [8.603, 6.301, 17.936], [6.938, 8.128, 23.538], [3.463, 9.313, 19.92], [5.187, 8.084, 21.582], [6.933, 0.439, 23.586], [1.771, 7.855, 19.5], [8.482, 4.002, 15.79], [5.118, 3.249, 16.489], [0.869, 8.239, 15.298], [2.078, 2.773, 16.294], [10.227, 6.858, 15.117], [6.027, 6.946, 14.614], [5.159, 9.501, 18.019], [8.656, 5.622, 14.898], [7.636, 6.612, 13.779], [6.773, 9.794, 15.862], [9.589, 0.479, 16.456], [0.924, 2.33, 15.03], [8.872, 9.124, 17.953], [3.64, 3.267, 15.548], [5.644, 7.091, 17.478], [3.224, 5.333, 18.572], [10.774, 5.481, 16.136], [9.135, 3.718, 17.589], [7.832, -0.03, 17.143], [2.34, 9.156, 14.836]]}, "run_times": ["melt and quench of 2 cells with the learned potential PET-MAD, 64 runs (164 atoms): 2,658 to 6,344 s each on 4 vCPUs (AMD EPYC, Intel Xeon).", "r²SCAN relaxation, 128 runs (164 atoms): 89 to 1,094 s each on 16 vCPUs (AMD EPYC, Intel Xeon).", "HSE06 single point, 4 runs (164 atoms): 358 to 728 s each on 16 vCPUs (AMD EPYC, Intel Xeon)."]}